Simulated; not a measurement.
{"formula": "PbPtCl6", "space_group": "R-3m", "property": "electric field gradients and quadrupole couplings", "method": {"name": "r²SCAN+rVV10", "program": "dft", "known_error": "In our tests on 74 crystals, 83 quadrupole couplings of various elements lay typically 10% from the measured ones, and within 25% four times in five, though small ones can be far off."}, "notes": ["The gradients are for atoms at rest. Vzz is the tensor's principal value of largest size. A coupling is the size of eQVzz/h, for the isotope's tabulated quadrupole moment Q (Stone, IAEA, INDC(NDS)-0833, 2021).", "Spin–orbit coupling is left out, which can move the gradients at and beside Pb and Pt. In our tests it moved some heavy elements' by next to nothing, and Bi's in Bi₂Se₃ by over half.", "We haven't compared a gradient at Pb with measurement, so the known error doesn't cover it.", "The remaining notes are on the crystal's structure and ground state.", "In our tests on compounds of Rh, Ir, Pd, Pt or Au with oxygen or a halogen, the gap in r²SCAN+rVV10 was typically 30 to 50% narrower than HSE06's, which may itself be too wide."], "structure": {"cell": {"a": 9.994, "c": 7.368}, "sites": [["Pb", "3a", 0, 0, 0], ["Pt", "3b", 0, 0, 0.5], ["Cl", "18h", 0.1084, 0.8916, 0.6858]], "relaxed_in": "r²SCAN+rVV10", "starting_structure": "a calculated one, made by putting other elements into a structure from the Materials Project or the Crystallography Open Database and relaxing it with the learned potential PET-OMat"}, "values": {"sites": {"Pb": {"Vzz_1e21_V_per_m2": -20.7, "asymmetry": 0.0}, "Pt": {"Vzz_1e21_V_per_m2": null}, "Cl": {"Vzz_1e21_V_per_m2": 25.7, "asymmetry": 0.43, "Vzz_axis": "towards a neighbouring Pt", "isotope": "35Cl", "quadrupole_coupling_size_MHz": 50.8, "highest_NQR_line_MHz": 26.2}}}, "ground_state": {"method": "r²SCAN+rVV10", "program": "dft", "energy_above_hull_meV_per_atom": 70, "magnetic_order": "none"}, "notes_on_the_results": {"notes": ["In 10²¹ V/m², Vzz comes out as +1.27 (asymmetry 0.00) at Pt. That isn't given as a value, since it's what is left of large parts that cancel, on which our codes have disagreed.", "By Löwdin's projections, Cl's p orbital along the axis of Vzz holds 1.51 electrons, and the two across it 1.91 each on average. These counts move charge from anions to cations, so they compare only between sites with like neighbours, and to about 0.03 electron. In our tests such counts followed large changes of a gradient, but not always those of about 10%.", "The remaining notes are on the crystal's structure and ground state.", "The crystal lies 70 meV per atom above another structure of this formula, one from Alexandria in space group C2/c."]}, "run_times": {"this_property": ["r²SCAN+rVV10 single point with electric field gradients (8 atoms, 6×6×6 k-mesh): 6 s on 4 vCPUs (AMD EPYC).", "r²SCAN+rVV10 single point (8 atoms, 6×6×6 k-mesh): 17 s on 4 vCPUs (Intel Xeon).", "Together these used 92 vCPU-seconds."]}}